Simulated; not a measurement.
{"property": "core-level binding energies and their shifts (XPS)", "surface": "bare NiSi(010), in the setting Pnma, whose b is the shortest axis", "species": "NO (nitric oxide), after a reaction on the surface. It is split into N (bonded to the surface's Ni and Si) and O (bonded to the surface's Si). Within the adsorbate 1 N–O bond opened. Within the slab 4 Ni–Si bonds opened.", "structure_from": "r²SCAN+rVV10 in our DFT code relaxed it, after a search with a learned potential. That search was for the whole adsorbate and met this product on the way, so other products may lie lower, and the barrier to it wasn't calculated. In that functional it lies at -6.07 eV from the clean slab and the free adsorbate.", "series": ["Core levels of the products of the adsorption of light diatomic gases on bare NiSi(010), in the setting Pnma, whose b is the shortest axis, changing the molecule", "Core levels of the products of the adsorption of NO on bare silicides and aluminides, changing the compound"], "slab": "The slab was cut from the bulk crystal, with 5 atomic layers. The lowest 2 are held at the bulk's places. Here its cell has 40 Ni, 40 Si, N and O in all, on 1.13 nm², which makes 0.89 of the added species per nm². This five-layer slab takes a (1×2) distortion of up to 0.5 Å, which is calculated and not a measured one, and an adsorbate can change it. The clean face is metastable, as a rearranged form of a slab of 80 atoms lies about 0.1 eV lower in r²SCAN+rVV10.", "definition": "A binding energy is the energy that takes one electron out of that atom's core shell, with the other electrons relaxed and the nuclei held, as in the main line of an X-ray photoelectron spectrum (XPS). It counts from the Fermi level. For a shift from a gas, the clean face's work function is added. A shift is this line less the other, so that a positive one is a higher binding energy. Its initial-state part is the change in the depth of the shell's Kohn–Sham level without a hole, and its final-state part is the rest, which is negative where the hole is better screened. Satellites, multiplets and vibrations are left out.", "method": "Plane-wave PAW DFT in VASP 6.6.1, in r²SCAN, RPBE and PBEsol, all on that one structure, with a cutoff of 450 eV, real-space projectors, Gaussian smearing of 0.15 eV, a shifted 3×3 mesh, and the Coulomb kernel cut off across the vacuum. The PAW files are Ni, Si_GW, N_GW and O. Each energy is the difference of two self-consistent total energies, with and without the hole (ΔSCF). The hole is spherical and has no spin, and the rest of the core is frozen. The runs have no spin. The electron goes to the Fermi level. Our own classical correction, for a charge and its mirror image with the calculated dipole, takes out the repulsion of the hole's periodic images. Charges are Bader's, from critic2, and count the hole's own. They're only a rough guide to a shift, since a hole makes its atom's basin swell, and the border between two atoms of one element moves easily. So a species' gain of Bader electrons overstates what the hole draws from the slab, most of all where its atom is bonded to the surface. A bond here is a distance within about 0.4 Å of the sum of two covalent radii.", "scale": "The calculation gives only differences, so each functional is made to match one measured line of each element, which no shift depends on: O 1s at 539.9 eV in H2O gas (as given by Ozaki et al., 2016); N 1s at 405.52 eV in NH3 gas (as given by Jana and Herbert, 2023); Si 2p3/2 at 107.1 eV in SiH4 gas (our estimate from the 107.3 eV that Ozaki et al., 2016 give for Si 2p, which we take for the doublet's centre); Ni 2p3/2 at 852.8 eV from the Fermi level in NiAl (as given by Hsu et al., 1988).", "known_errors": "Our lab check was on faces of metals, clean and with atoms or small molecules. r²SCAN missed 19 measured shifts of the substrate's own top atoms by 0.07 eV on average, or 20% of their mean size (RPBE by 0.06 eV and PBEsol by 0.06 eV), and by 0.1 at most, and had the right sign in 15 of the 15 of 0.2 eV or more. It missed 34 binding energies by 0.20 eV on average, or 0.05% (RPBE by 0.26 eV and PBEsol by 0.27 eV), and by 0.7 at most. In a change of those from one species or surface to another it missed by 0.29 eV, or 23% of the changes' mean size. That met our own marks. It had no case like this one, with such a species on this sort of substrate, so these values' errors may be larger. The scale of Ni is set in a metallic crystal, and carries over to other materials less well. On such scales r²SCAN's binding energies of gases were off from measurements by -0.1 to +0.1 eV for Sn, -1.2 to -0.3 eV for Ti, -1.1 to -0.3 eV for Cr, +0.3 to +0.4 eV for Fe and +0.2 to +0.9 eV for Co (at most 0.3%), and no other element was tested. A distance between such a line and another element's has that error too, and shifts between like compounds should be surer. On the molecules by which we chose the PAW files, r²SCAN's shifts differed on average from those of all-electron PySCF, whose whole core relaxes, by 0.03 eV for O (2%; 8 molecules; 0.05 eV in the final-state part alone), 0.04 eV for N (1%; 8 molecules; 0.02 eV in the final-state part alone), 0.18 eV for Si (7%; 6 molecules; 0.11 eV in the final-state part alone) and 0.08 eV for Ni (8%; 3 molecules; 0.23 eV in the final-state part alone). In tests on Al, Cu or Ru, a line moved by 0.02 eV on average and 0.07 at most with the holes twice as far apart, at the same coverage (6 holes, in PBEsol); by 0.01 eV on average and 0.02 at most with a finer k-mesh (6 holes, in PBEsol); by 0.04 eV on average and 0.14 at most with a cutoff of 600 eV and exact projectors (6 holes, in r²SCAN). At the top of a tall species the holes' distance moved one by 0.11 eV. No thicker slab of a metal was tested. No shift of a surface species from a free molecule was checked against measurements, and such a one also has the error of the face's vacuum level. The lines are for this coverage, and include the field of the species in the other cells. In three PBEsol tests outside metals, a quarter of the coverage moved a line by 0.14 to 0.37 eV, or 14 to 27% of the species' change to the vacuum level. A line also depends on its structure: bonds 0.02 Å shorter moved one molecule's Hf 4f by 0.22 eV.", "not_calculated": "The lines of 1 further sort of atom in or beside the species.", "substrate": {"about": "Its own lines are of a hole in a supercell of 96 atoms of the bulk crystal, at the slab's calculated lattice. The scales' crystals have lattices of their own, so even a pure metal's line can differ a little from the one that sets its scale.", "binding_energy_eV": {"Ni 2p3/2": {"r²SCAN": 853.74, "RPBE": 853.68, "PBEsol": 853.66}, "Si 2p3/2": {"r²SCAN": 99.57, "RPBE": 99.68, "PBEsol": 99.77}}, "clean_face's_work_function_eV": {"r²SCAN": 4.72, "RPBE": 4.54, "PBEsol": 4.73}, "work_function_with_the_species_in_r²SCAN_eV": 4.99}, "lines": [{"line": "O 1s", "atom": "O1", "which_is": "O, bonded to 2 Si of the surface", "atoms_like_it_with_itself": 1, "bond_lengths_ang": {"surface Si": [1.69, 1.7]}, "height_over_the_clean_face's_outermost_heavy_atom_ang": 1.2, "binding_energy_eV": {"r²SCAN": 530.42, "RPBE": 530.4, "PBEsol": 530.56}, "shifts": [{"from": "free H2O's O bonded to 2 H", "eV": {"r²SCAN": -4.76, "RPBE": -4.96, "PBEsol": -4.61}, "initial-state_part_in_r²SCAN_eV": 0.45, "final-state_part_in_r²SCAN_eV": -5.21}], "in_r²SCAN": {"bader_charge_without_and_with_the_hole_e": [-1.6, -0.98], "species'_gain_of_bader_electrons_with_the_hole": 0.41, "correction_for_the_hole's_images_already_included_eV": 0.0}}, {"line": "N 1s", "atom": "N2", "which_is": "N, bonded to 2 Si and 2 Ni of the surface", "atoms_like_it_with_itself": 1, "bond_lengths_ang": {"surface Si": [1.73, 1.76], "surface Ni": [1.98, 2.24]}, "height_over_the_clean_face's_outermost_heavy_atom_ang": 0.5, "binding_energy_eV": {"r²SCAN": 396.55, "RPBE": 396.63, "PBEsol": 396.85}, "shifts": [{"from": "free NH3's N bonded to 3 H", "eV": {"r²SCAN": -4.25, "RPBE": -4.36, "PBEsol": -3.94}, "initial-state_part_in_r²SCAN_eV": 1.12, "final-state_part_in_r²SCAN_eV": -5.37}], "in_r²SCAN": {"bader_charge_without_and_with_the_hole_e": [-1.94, -1.6], "species'_gain_of_bader_electrons_with_the_hole": 0.67, "correction_for_the_hole's_images_already_included_eV": 0.0}}, {"line": "Si 2p3/2", "atom": "Si3", "which_is": "surface Si bonded to 2 Ni, and to O and N of the species", "atoms_like_it_with_itself": 1, "bond_lengths_ang": {"Ni": [2.3, 2.43], "species O": [1.69], "species N": [1.73]}, "height_over_the_clean_face's_outermost_heavy_atom_ang": 0.3, "binding_energy_eV": {"r²SCAN": 100.38, "RPBE": 100.4, "PBEsol": 100.47}, "shifts": [{"from": "the substrate's own line", "eV": {"r²SCAN": 0.82, "RPBE": 0.72, "PBEsol": 0.7}, "initial-state_part_in_r²SCAN_eV": 0.41, "final-state_part_in_r²SCAN_eV": 0.41}], "in_r²SCAN": {"bader_charge_without_and_with_the_hole_e": [1.91, 1.33], "correction_for_the_hole's_images_already_included_eV": 0.0}}, {"line": "Ni 2p3/2", "atom": "Ni4", "which_is": "surface Ni bonded to 5 Si, and to N of the species", "atoms_like_it_with_itself": 1, "bond_lengths_ang": {"Si": [2.24, 2.29, 2.32, 2.32, 2.33], "species N": [2.24]}, "height_over_the_clean_face's_outermost_heavy_atom_ang": -1.7, "binding_energy_eV": {"r²SCAN": 853.24, "RPBE": 853.2, "PBEsol": 853.2}, "shifts": [{"from": "the substrate's own line", "eV": {"r²SCAN": -0.5, "RPBE": -0.47, "PBEsol": -0.46}, "initial-state_part_in_r²SCAN_eV": -0.46, "final-state_part_in_r²SCAN_eV": -0.04}], "in_r²SCAN": {"bader_charge_without_and_with_the_hole_e": [-0.46, -0.05], "correction_for_the_hole's_images_already_included_eV": 0.0}}, {"line": "Ni 2p3/2", "atom": "Ni5", "which_is": "surface Ni bonded to 3 Si, and to N of the species", "atoms_like_it_with_itself": 1, "bond_lengths_ang": {"Si": [2.24, 2.27, 2.3], "species N": [1.98]}, "height_over_the_clean_face's_outermost_heavy_atom_ang": 0.0, "binding_energy_eV": {"r²SCAN": 852.61, "RPBE": 852.61, "PBEsol": 852.61}, "shifts": [{"from": "the substrate's own line", "eV": {"r²SCAN": -1.13, "RPBE": -1.07, "PBEsol": -1.06}, "initial-state_part_in_r²SCAN_eV": -0.97, "final-state_part_in_r²SCAN_eV": -0.16}], "in_r²SCAN": {"bader_charge_without_and_with_the_hole_e": [-0.21, 0.11], "correction_for_the_hole's_images_already_included_eV": 0.0}}, {"line": "Si 2p3/2", "atom": "Si6", "which_is": "surface Si bonded to 4 Ni, and to O of the species", "atoms_like_it_with_itself": 1, "bond_lengths_ang": {"Ni": [2.27, 2.32, 2.33, 2.34], "species O": [1.7]}, "height_over_the_clean_face's_outermost_heavy_atom_ang": 0.1, "binding_energy_eV": {"r²SCAN": 99.8, "RPBE": 99.87, "PBEsol": 99.97}, "shifts": [{"from": "the substrate's own line", "eV": {"r²SCAN": 0.24, "RPBE": 0.19, "PBEsol": 0.2}, "initial-state_part_in_r²SCAN_eV": 0.18, "final-state_part_in_r²SCAN_eV": 0.06}], "in_r²SCAN": {"bader_charge_without_and_with_the_hole_e": [1.18, 0.5], "correction_for_the_hole's_images_already_included_eV": 0.0}}], "agreement_of_the_functionals": {"shifts_whose_sign_they_agree_on": 6, "shifts_whose_sign_they_disagree_on": 0, "their_mean_span": "0.17 eV, or 9% of the shifts' mean size"}, "clean_face's_top_atoms'_binding_energies_in_r²SCAN_eV": ["Si bonded to 4 Ni and Si, 0.0 Å deep: 98.99", "Ni bonded to 4 Si, 0.0 Å deep: 852.90", "Si bonded to 5 Ni, 0.0 Å deep: 99.49", "Ni bonded to 5 Si, 0.1 Å deep: 852.82", "Ni bonded to 6 Si, 1.4 Å deep: 853.49", "Si bonded to 6 Ni and Si, 1.7 Å deep: 99.35", "Ni bonded to 6 Si, 2.0 Å deep: 853.55"], "structure": {"about": "In Å, with z along the outward normal. The atoms with lines are numbered, and the rest of the species and the slab's nearest atoms follow.", "cell_ang": [[10.179, 0.0, 0.0], [0.0, 11.095, 0.0], [0.0, 0.0, 18.0]], "atoms": ["O1 0.00 0.00 0.00", "N2 -2.82 -0.52 -0.68", "Si3 -1.14 -0.85 -0.91", "Ni4 -2.98 -0.36 -2.91", "Ni5 -3.09 -2.41 -1.21", "Si6 0.93 0.87 -1.13", "Si -3.80 0.87 -1.11", "Si -3.96 0.89 -4.49", "Si -2.18 -3.71 -2.79", "Ni -0.64 2.50 -1.32", "Si -3.88 -4.54 -1.16", "Si -4.66 -1.91 -2.81", "Ni -0.60 -3.05 -1.33", "Si -1.42 -0.99 -4.52", "Si -2.12 1.79 -2.86", "Ni 1.90 2.97 -1.29", "Ni -0.45 0.32 -2.93", "Ni 2.08 -0.33 -2.77", "Ni -5.51 0.27 -2.77", "Ni -3.11 -2.47 -4.50", "Si 0.40 -1.82 -2.83", "Ni -5.65 -3.15 -1.26", "Si 3.00 1.79 -2.78", "Ni -3.00 -0.37 -6.15", "Si 0.38 3.72 -2.81", "Si 1.17 0.91 -4.49", "Si -6.47 -1.05 -1.20", "Ni -8.22 -2.45 -1.31"]}, "run_times": ["the ground state of a slab in VASP, in PBEsol and then RPBE and then r²SCAN (82 atoms): 1,177 s on 16 vCPUs (AMD EPYC).", "a core hole of a slab in VASP, in PBEsol and then RPBE and then r²SCAN, 6 runs (82 atoms): 862 to 1,714 s each on 16 vCPUs (AMD EPYC)."]}